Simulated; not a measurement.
{"formula": "CoPdSb2", "space_group": "P-3m1", "property": "magnetic ground state among collinear orders", "method": {"name": "r²SCAN", "program": "dft", "known_error": "On metals of V to Ni other than oxides and halides in our tests, it told rightly whether a magnet has a net moment or is an antiferromagnet in 82 of 96, made strong magnets' net moments 14% too large on average, and gave moments to 13 of 22 that have no magnetic order. Its competing phases and elements may have used any of our builds. Put on one zero, their energies agreed within 0.13 meV per atom in nine of ten, but about one magnetic run in fifty ended in another state."}, "notes": ["The moments are spins alone, and a site's is that within a sphere whose radius is about 0.4 of its atom's shortest bond.", "The values with spin–orbit coupling rest on a further run, with no atom moved and the spins started along c. All the others leave it out.", "r²SCAN puts the magnetic metals Cr, Fe and Co too low in energy beside many of their compounds, so one that has been made can seem unstable, most of all where that element is among its competing phases.", "Plain r²SCAN's moments in the antiferromagnetic metals that we tested were about right where the measured ones are large, but 1 to 2 μB too high where those are about 2 μB or less. Plain r²SCAN also gives moments, small or large, to many metals that have no magnetic order."], "caution": "Some of these results are doubtful; see the notes after them.", "values": {"magnetic_order": "antiferromagnetic", "kind_of_order_is_decided_in_this_method": true, "net_moment_μB_per_formula_unit": 0.0, "site_moments_μB": {"Co": [0.58, -0.58]}, "with_spin_orbit": {"sizes_of_spin_moments_μB": {"Co": 0.59}}, "without_it_on_the_same_k_points": {"sizes_of_spin_moments_μB": {"Co": 0.6}}, "list_of_orders": [{"order": "the ground state's order (spins opposed in 2/3 of the Co–Co pairs at 3.96 Å, none at 5.45 Å and 2/3 at 6.86 Å)", "energy_meV_per_magnetic_atom": -3.4}, {"order": "parallel spins (0.4 μB on Co)", "energy_meV_per_magnetic_atom": 0}, {"order": "no moments", "energy_meV_per_magnetic_atom": 1.2}, {"order": "spins opposed in 2/3 of the Co–Co pairs at 3.96 Å, all at 5.45 Å and 2/3 at 6.86 Å (0.4 μB on Co)", "energy_meV_per_magnetic_atom": 1.5}]}, "structure": {"cell": {"a": 3.979, "c": 5.405}, "sites": [["Co", "1a", 0, 0, 0], ["Pd", "1b", 0, 0, 0.5], ["Sb", "2d", "1/3", "2/3", 0.217]], "relaxed_in": "r²SCAN", "starting_structure": "a calculated one, made by putting other elements into a structure from the Materials Project or the Crystallography Open Database and relaxing it with the learned potential PET-OMat"}, "ground_state": {"method": "r²SCAN", "program": "dft", "energy_above_hull_meV_per_atom": 42}, "notes_on_the_results": {"notes": ["By their coarse meshes of k-points, the list's energies can be several meV off.", "Spins are opposed in 2/3 of the Co–Co pairs at 3.98 Å and in none at 5.41 Å. The spins form alternating (100) layers, 3.4 Å apart. DFT often gives a metal weak moments that the real one lacks, so this one's may not be real.", "This is the lowest state found from seven collinear starts. The list's distances and energies, per Co, are from rougher runs with fewer k-points, on the structure relaxed from parallel spins. With the two compared states relaxed and with the full k-points, this state lies 9.3 meV per Co below parallel spins. The list leaves out further states, from +2.5 up.", "In its magnetic order, a distortion strains the crystal by up to 0.3%, which is averaged out in the structure that is given."]}}